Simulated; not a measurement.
{"formula": "LaSiP3", "space_group": "P2_1/c", "property": "lattice thermal conductivity", "of": {"temperature_K": 600}, "method": {"name": "the phonons' Boltzmann equation with three-phonon, four-phonon and isotope scattering, and wave-like tunnelling between branches, on forces from r²SCAN", "program": "The DFT code, phono3py 4.13 and FourPhonon 1.3, with our own scripts for the force constants", "known_error": "In our test of r²SCAN near 300 K on 44 crystals that are bonded in three dimensions, it lay typically 13% above single crystals' measured values and 50% above polycrystals', and one in ten was off by a factor of 2."}, "notes": ["The crystal is taken as perfectly ordered, and any mixing of its elements on one kind of site, as in a solid solution, would usually lower the conductivity, and greatly if their masses differ widely.", "The conductivity is a mean over directions, for the perfect lattice as it is at 0 K, whether or not that survives to this temperature.", "The force constants were fitted to the forces in 70 randomly displaced supercells, with Born charges found by perturbation theory with r²SCAN.", "The strongest bonds set the cubic forces' share, which says little of a loosely held atom.", "The carriers' medians are weighted by the heat that each mode carries, and that of the free path needn't be the product of the other two. These medians follow whichever modes still carry the heat, so more scattering can raise them.", "Branches are counted from the lowest at each wavevector.", "The phonons' mesh has 385 wavevectors, and a listed mode's share of the heat is that of all its equivalent wavevectors together. The modes nearest Γ also stand for the longer waves that the mesh misses, so their shares, and those of the lowest frequencies, depend on the mesh.", "Tunnelling between branches is in the conductivity, and is left out of the shares of the heat and of the medians.", "The grains' walls are taken to scatter every phonon. The values by axis within one grain have the bulk crystal's tunnelling.", "An element's sites are numbered in the order in which the structure lists them.", "Wavevectors q are in the reciprocal axes of the conventional cell."], "structure": {"cell": {"a": 4.359, "b": 12.88, "c": 7.904, "beta": 93.62}, "sites": [["La", "4e", 0.1724, 0.1876, 0.0402], ["Si", "4e", 0.4724, 0.5542, 0.82], ["P", "4e", 0.1601, 0.058, 0.4555], ["P", "4e", 0.3213, 0.7099, 0.7429], ["P", "4e", 0.3321, 0.526, 0.3986]], "relaxed_in": "r²SCAN", "starting_structure": "a calculated one from the Open Quantum Materials Database"}, "values": {"conductivity_W_per_m_K": 2.1, "conductivity_by_axis_W_per_m_K": {"a": 2.4, "b": 1.7, "c": 2.1}, "isotopically_pure_conductivity_W_per_m_K": 2.1, "conductivity_in_100_nm_grains_W_per_m_K": 1.5, "conductivity_by_axis_within_one_100_nm_grain_W_per_m_K": {"a": 1.8, "b": 1.1, "c": 1.6}, "frequency_below_which_heat_is_carried_in_100_nm_grains_cm-1": {"50%": 57, "90%": 165}, "percent_of_heat_by_the_lowest_three_branches_in_100_nm_grains": 52, "lattice_thermal_diffusivity_mm2_per_s": 1.2, "isochoric_heat_capacity_MJ_per_m3_K": 1.8, "heat_carriers": {"median_free_path_nm": 25, "median_speed_km_per_s": 2.6, "median_lifetime_ps": 9.2, "percent_of_heat_capacity_that_carries_half_the_heat": 0.62}, "frequency_below_which_heat_is_carried_cm-1": {"50%": 46, "90%": 134}, "percent_of_heat_by_frequency_cm-1": {"0 to 20": 7, "20 to 40": 37, "40 to 60": 22, "60 to 80": 8, "80 to 100": 7, "100 to 120": 6, "120 to 140": 4, "140 to 160": 1, "160 to 180": 1, "180 to 200": 1, "over 200": 5}, "percent_of_heat_by_branch": {"1": 26, "2": 18, "3": 21, "4": 5, "5": 5, "6": 2, "7 to 60": 25}, "modes_that_carry_the_most_heat": [{"branch": 3, "at": "q = (0, 1/5, 1/7)", "equivalent_wavevectors": 4, "frequency_cm-1": 39, "speed_km_per_s": 4.6, "lifetime_ps": 21, "percent_of_heat": 3.3}, {"branch": 3, "at": "q = (1/11, 0, 0)", "equivalent_wavevectors": 2, "frequency_cm-1": 37, "speed_km_per_s": 5.2, "lifetime_ps": 22, "percent_of_heat": 3.2}, {"branch": 3, "at": "q = (0, 1/5, 0)", "equivalent_wavevectors": 2, "frequency_cm-1": 26, "speed_km_per_s": 5.0, "lifetime_ps": 33, "percent_of_heat": 3.0}, {"branch": 1, "at": "q = (0, 1/5, 0)", "equivalent_wavevectors": 2, "frequency_cm-1": 15, "speed_km_per_s": 2.9, "lifetime_ps": 98, "percent_of_heat": 3.0}, {"branch": 1, "at": "q = (0, 0, 1/7)", "equivalent_wavevectors": 2, "frequency_cm-1": 17, "speed_km_per_s": 2.8, "lifetime_ps": 74, "percent_of_heat": 2.7}, {"branch": 3, "at": "q = (0, 0, 1/7)", "equivalent_wavevectors": 2, "frequency_cm-1": 29, "speed_km_per_s": 4.5, "lifetime_ps": 27, "percent_of_heat": 2.6}, {"branch": 3, "at": "q = (1/11, 1/5, 0)", "equivalent_wavevectors": 4, "frequency_cm-1": 46, "speed_km_per_s": 4.9, "lifetime_ps": 12, "percent_of_heat": 2.6}, {"branch": 1, "at": "q = (1/11, 1/5, 0)", "equivalent_wavevectors": 4, "frequency_cm-1": 25, "speed_km_per_s": 2.9, "lifetime_ps": 26, "percent_of_heat": 1.8}], "heat_capacity_weighted_anharmonic_linewidth_percent_of_frequency": 2.5, "cubic_forces_at_classical_thermal_displacements_percent_of_harmonic": 24, "four_phonon_percent_of_heat_carrying_phonons_scattering": 9, "tunnelling_percent_of_conductivity": 8}, "ground_state": {"method": "r²SCAN", "program": "dft", "energy_above_hull_meV_per_atom": 5, "magnetic_order": "none"}, "notes_on_the_results": {"notes": ["The conductivity would be 10% higher without four-phonon scattering, and unchanged in the relaxation-time approximation.", "Our own correction for the longest sound waves, which phono3py's mesh samples poorly, gives 14% of the conductivity.", "Tunnelling isn't calculated again for the mean values without four-phonon scattering, with one isotope of each element and in grains, but is held at 0.17 W/(m K).", "By the fitted force constants, the lowest optical mode at Γ is 56 cm⁻¹, moving the atoms mostly along c, with 90% of its kinetic energy on La; and the lowest mode of the waves that double the cell, at q = (0, 1/2, 0), is 36 cm⁻¹, moving the atoms mostly along c, with 60% of its kinetic energy on La and 31% on P (11% on P2 and 10% on P3). Under 40 cm⁻¹ the fit can be off by tens of cm⁻¹, and can hide a weak instability.", "A separate calculation of its harmonic spectrum, by frozen waves, found no imaginary mode at its own wavevectors.", "The remaining notes are on the crystal's structure and ground state.", "The crystal lies 5 meV per atom above another structure of this formula, one from the Materials Project in space group Pna2_1.", "At its size, the gap in r²SCAN is typically 20 to 40% too narrow, by our tests, and can be under half the real one."]}, "run_times": {"this_property": ["Drawing of randomly displaced supercells: 1 s on 4 vCPUs (Intel Xeon).", "r²SCAN single point, 74 runs: from 9 s (100 atoms, 2 k-points) to 70 s (100 atoms, 2×2×2 k-mesh) on 16 vCPUs (AMD EPYC), summing to 28 min.", "r²SCAN DFPT permittivity and Born charges with their ground state (20 atoms, 56 k-points, further k-points of its own for the field's response): 1.9 min on 16 vCPUs (AMD EPYC).", "phono3py and FourPhonon, phonon Boltzmann transport with three-phonon scattering and randomly sampled four-phonon processes, after a fit of force constants to given forces (20 atoms, 385 three-phonon q-points): 6.2 min on 16 vCPUs (AMD EPYC).", "Together these used 9.7 vCPU-hours."]}}